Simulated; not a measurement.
{"material": "amorphous C₄₃H₂₆B₂₃Si₈ at 2.093 g/cm³", "nominal_atomic_percent": {"B": 23.0, "C": 43.0, "H": 26.0, "Si": 8.0}, "how_its_cells_were_made": "Learned potentials (NEPs) cooled 6 melts of about 122 atoms (starting temperature 3500 to 4000 K) at 7.9 to 30 K/ps, at the stated density. Of several coolings of each, the amorphous one of lowest energy was annealed by the learned potential PET-MAD. The amorphous ones were 6 from the NEP fitted to PBEsol. VASP, in r²SCAN+rVV10 without spin, then relaxed each glass's atoms at 0 K. Springs hindered gas molecules from forming while it was hot. The density is an input. So fast a quench leaves far more dangling bonds than a real film has, and the composition may really crystallise or unmix.", "cell": "Number 3 of 6. One cell's values scatter about the glass's.", "atoms_in_the_cell": {"B": 28, "C": 52, "H": 32, "Si": 10}, "structure": {"method": "A learned potential's quench, last relaxed in r²SCAN+rVV10 by our DFT code.", "cubic_cell_side_angstrom": 9.947, "positions_angstrom": {"B": [[5.16, 8.25, 3.47], [2.32, 0.51, 8.48], [7.56, 8.78, 1.85], [4.98, 3.57, 7.16], [1.34, 0.14, 5.91], [8.04, 5.22, 0.51], [8.6, 9.01, 7.64], [6.11, 6.78, 9.25], [2.49, 6.31, 9.55], [7.04, 8.91, 4.99], [3.42, 0.15, 0.91], [5.87, 9.2, 1.3], [6.21, 2.97, 0.29], [1.38, 1.59, 5.05], [9.78, 2.54, 5.39], [5.01, 0.04, 5.82], [7.68, 7.55, 7.31], [5.18, 1.78, 1.75], [4.51, 5.88, 8.99], [7.3, 0.42, 9.32], [7.78, 7.85, 9.81], [5.12, 5.9, 3.96], [8.73, 2.86, 0.19], [3.88, 3.59, 9.53], [6.3, 6.61, 1.74], [9.47, 4.06, 7.56], [0.9, 1.2, 0.55], [0.13, 1.85, 7.97]], "C": [[8.17, 4.53, 3.54], [1.98, 6.65, 4.94], [7.36, 1.34, 3.42], [5.34, 2.25, 4.21], [7.14, 9.23, 0.38], [4.39, 6.08, 7.41], [6.47, 2.57, 5.29], [2.41, 9.88, 7.05], [6.66, 0.3, 4.32], [8.95, 9.07, 2.54], [7.17, 6.49, 0.4], [4.71, 0.24, 1.82], [9.59, 5.42, 0.77], [0.21, 1.41, 6.43], [4.7, 3.04, 0.85], [5.1, 8.4, 5.99], [4.16, 5.15, 5.11], [0.27, 2.02, 3.96], [7.22, 6.09, 7.17], [6.22, 7.47, 7.91], [5.16, 1.08, 6.89], [9.43, 1.69, 1.03], [1.93, 0.34, 1.41], [2.92, 5.93, 7.11], [2.91, 5.94, 5.59], [5.56, 5.42, 2.49], [8.98, 2.95, 8.53], [7.43, 1.46, 4.93], [4.45, 9.72, 3.31], [9.29, 3.92, 6.03], [8.28, 8.57, 5.99], [6.41, 1.68, 9.47], [5.9, 7.85, 5.01], [3.56, 9.92, 9.32], [6.21, 2.27, 2.91], [5.05, 5.04, 6.47], [3.54, 5.16, 9.91], [7.97, 0.38, 7.92], [5.95, 2.43, 6.68], [2.28, 6.92, 8.12], [1.77, 6.96, 3.5], [6.33, 6.46, 4.86], [2.87, 3.9, 2.8], [3.99, 2.9, 8.2], [4.87, 7.62, 7.25], [8.75, 7.85, 8.58], [7.49, 3.78, 0.65], [6.17, 8.04, 2.3], [1.23, 1.47, 8.99], [6.48, 5.51, 6.05], [2.52, 2.62, 5.52], [5.17, 0.63, 4.36]], "H": [[0.22, 4.96, 7.95], [2.0, 6.87, 0.55], [9.8, 6.37, 1.26], [8.95, 0.86, 0.43], [3.38, 9.74, 3.54], [9.04, 3.9, 3.39], [9.08, 8.01, 5.51], [9.75, 8.75, 1.87], [2.44, 3.04, 2.28], [9.79, 4.74, 5.49], [1.7, 8.05, 3.37], [2.09, 3.53, 5.97], [0.12, 4.62, 1.35], [7.25, 6.51, 4.28], [0.83, 6.54, 3.13], [1.26, 7.14, 5.59], [4.4, 7.16, 3.57], [9.11, 8.54, 3.48], [0.89, 9.14, 5.33], [1.25, 7.24, 7.94], [4.89, 6.98, 9.67], [2.05, 4.54, 3.14], [1.79, 0.43, 2.49], [1.54, 9.28, 1.16], [7.51, 5.39, 7.96], [9.49, 7.06, 8.48], [2.57, 6.6, 2.84], [0.17, 5.46, 9.76], [0.66, 2.8, 3.31], [8.49, 5.56, 3.4], [1.68, 2.46, 9.23], [2.62, 4.92, 7.42]], "Si": [[6.83, 4.0, 2.42], [3.75, 3.41, 4.38], [7.58, 4.14, 5.26], [4.82, 1.18, 8.7], [4.13, 4.6, 1.64], [9.08, 1.05, 2.76], [7.38, 2.15, 7.99], [3.36, 1.71, 6.85], [3.35, 8.57, 7.99], [8.57, 0.58, 6.16]]}}, "density": {"method": "It's an input.", "g_per_cm3": 2.09}, "pressure": {"method": "The static pressure at that density, in r²SCAN+rVV10 by our DFT code.", "known_error": "It was within 1.5 GPa of VASP's in 19 films. It depends on the quench, and isn't a prediction of a deposited film's stress.", "gpa": 2.4}, "thermal_conductivity": {"method": "Calculated by the harmonic theory of Allen and Feldman, in r²SCAN+rVV10 without spin, by our plane-wave PAW DFT code. That relaxed the cell's atoms again at its volume, to 0.003 eV/Å, and found its force constants by perturbation theory, at 500 eV and the k-point (¼, ¼, ¼). They were interpolated to 4×4×4 wavevectors. The long-ranged forces of the Born charges are left out in this cell, where the filled and empty levels at that k-point, which may be a defect's, lie within 0.5 eV, and the levels there are smeared by 0.05 eV. A mode's diffusivity sums its couplings to the others by the heat flux, and we gave that sum's delta function a Gaussian's standard deviation of 2.2 meV, which is four spacings of the lower half of the modes. The modes have Bose–Einstein statistics, and the structure is frozen at every temperature. Anharmonicity, the long free paths of sound waves, any electrons' heat and a film's interfaces are left out.", "known_error": "It failed its check, and can read far too low. For 17 films of silicon nitride, silicon and carbon at room temperature, it gave a median 0.7 of the measured value, and 0.4 to 1.0 for eight in ten. It told them apart no better than one constant does. Hydrogenated silicon came out at a third of the measured value, and a bulk diamond-like carbon at under a tenth. Three carbon films read 0.8 to 1.5 at room temperature, and 0.4 to 0.9 at 100 K.", "cautions": ["Some of these results are doubtful; see the notes after them."], "at_300_k_w_per_m_k": 1.01, "along_x_y_and_z_at_300_k_w_per_m_k": [0.715, 1.05, 1.27], "by_temperature_w_per_m_k": {"100 K": 0.36, "150 K": 0.575, "200 K": 0.755, "250 K": 0.899, "300 K": 1.01, "400 K": 1.17, "500 K": 1.27, "600 K": 1.33}, "notes_on_the_results": {"cautions": ["In this cell, halving or doubling the Gaussian changes the value at 100 K by 19%."]}}, "run_times": ["r²SCAN+rVV10 relaxation, perturbation theory and Allen–Feldman sums in our DFT code (122 atoms): 506 s on 16 vCPUs (AMD EPYC)."]}